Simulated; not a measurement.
{"formula": "Na2Ta2(P2O7)3", "space_group": "P6_3/m", "property": "Bader charges", "method": {"name": "r²SCAN, with Bader's analysis of the density", "program": "our DFT code", "known_error": "In our tests on over 100 crystals, our DFT code's and VASP's mean charges of an element differed by 0.01 e in the median, and by about 0.3 e at most, in perchlorates, where our DFT code's match a calculation with all the electrons."}, "notes": ["Sites are numbered by element in the order of the structure's list, and are given only where an element's atoms differ by 0.05 e or more.", "A Bader charge is not an oxidation state: in a salt it's usually smaller, and in an alloy it also counts how the atoms share the space.", "Our own script averages the atoms' charges, and gives any maximum of the density on a bond between two like atoms of a non-metal or metalloid to those atoms.", "The values leave out spin–orbit coupling.", "The remaining notes are on the crystal's structure and ground state.", "In a wide-gap oxide of Ti, V, Nb, Ta, Mo or W, the gap in r²SCAN is typically 0 to 15% below the measured edge of absorption, by our tests."], "structure": {"cell": {"a": 9.087, "c": 12.668}, "sites": [["Na", "2a", 0, 0, 0.25], ["Na", "2b", 0, 0, 0], ["Ta", "4f", "1/3", "2/3", 0.0247], ["P", "12i", 0.0211, 0.3593, 0.6346], ["O", "6h", 0.442, 0.3805, 0.25], ["O", "12i", 0.0423, 0.2098, 0.6266], ["O", "12i", 0.1428, 0.5111, 0.5657], ["O", "12i", 0.1623, 0.6785, 0.1122]], "relaxed_in": "r²SCAN", "starting_structure": "a calculated one from the Materials Project"}, "values": {"mean_charges_e": {"Na": 0.9, "Ta": 3.18, "P": 3.89, "O": -1.5}, "charges_of_unlike_sites_e": {"O1": -1.6, "O2": -1.54, "O3": -1.46, "O4": -1.45}, "mean_basin_volumes_Å3": {"Na": 8.3, "Ta": 8.9, "P": 2.9, "O": 17.2}}, "ground_state": {"method": "r²SCAN", "program": "our DFT code", "energy_above_hull_meV_per_atom": 0, "magnetic_order": "none"}, "notes_on_the_results": {"notes": ["The basins leave out 9% of the cell, where the density is under 0.001 electrons per bohr³."]}, "run_times": {"this_property": ["Our DFT code, r²SCAN single point with Bader charges (62 atoms, 48 k-points): 34 s on 16 vCPUs (AMD EPYC)."]}}